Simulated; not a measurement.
{"formula": "SrLaIn4", "space_group": "Imm2", "property": "relaxed structure and formation energy", "method": {"name": "r²SCAN", "program": "dft", "known_error": "On alloys and other crystals with few anions or none in our tests, it missed measured formation enthalpies by 0.05 eV per atom and volumes by 1.5% on average. Its competing phases and elements may have used any of our builds. Put on one zero, their energies agreed within 0.13 meV per atom in nine of ten, but about one magnetic run in fifty ended in another state."}, "notes": ["A learned potential took the relaxation's first steps, and DFT finished it. No distortion of lower symmetry was looked for, except any that an order of spins or orbitals brings, so the crystal may be unstable against one.", "The hull is built from a list of measured and predicted phases of these elements, in the same method. Most of those were relaxed by a learned potential and then loosely by DFT, which in a few left the potential's cell as it was.", "The states at the Fermi level are averaged over about 0.1 eV.", "A label such as In1 counts that element's sites, in the structure's order.", "The formation energy is relative to fcc Sr (ferromagnetic in r²SCAN, unlike the real metal; the moments lower that metal by about 8 meV per Sr atom), double hcp La and tetragonal In.", "Our list of phases has no other structure of this formula, so none was compared."], "values": {"formation_energy_eV_per_atom": -0.607, "energy_above_hull_meV_per_atom": 39, "cohesive_energy_eV_per_atom": 3.16, "band_gap_eV": 0.0, "states_at_fermi_level_per_eV_per_atom": 0.55, "unenhanced_sommerfeld_coefficient_mJ_per_K2_per_mol_of_atoms": 1.3, "density_g_per_cm3": 6.52, "volume_Å3_per_atom": 29.12, "magnetic_order": "none", "dimensions_of_bonding": 3, "is_polar": true, "nearest_neighbours_Å": {"In–In": 2.93, "La–In": 3.47, "Sr–In": 3.5}, "neighbours": {"Sr": "12 In at 3.50 to 3.95 Å and 2 La at 4.05 Å", "La": "12 In at 3.47 to 3.90 Å and 2 Sr at 4.05 Å", "In1": "4 In (2 at 2.93, 1 at 3.06 and 1 at 3.07 Å), 3 La (2 at 3.47 and 1 at 3.55 Å) and 3 Sr (2 at 3.54 and 1 at 3.95 Å)", "In2": "4 In (2 at 2.93, 1 at 3.04 and 1 at 3.07 Å), 3 Sr (2 at 3.50 and 1 at 3.52 Å) and 3 La (2 at 3.56 and 1 at 3.90 Å)"}, "lowest_mixture_of_other_formulas": [{"formula": "LaIn2", "space_group": "Imma", "share_of_atoms": 0.5, "formation_energy_eV_per_atom": -0.67, "structure_is_from": "the Materials Project"}, {"formula": "SrIn2", "space_group": "P6_3/mmc", "share_of_atoms": 0.5, "formation_energy_eV_per_atom": -0.621, "structure_is_from": "the Materials Project"}], "energy_above_that_mixture_meV_per_atom": 39}, "structure": {"cell": {"a": 4.861, "b": 7.844, "c": 9.163}, "sites": [["Sr", "2a", 0, 0, 0], ["La", "2b", 0, 0.5, 0.1105], ["In", "4d", 0, 0.1954, 0.3977], ["In", "4d", 0, 0.3062, 0.719]], "relaxed_in": "r²SCAN", "before_relaxation": {"source": "a calculated one from the Alexandria database", "space_group": "Imm2", "cell": {"a": 4.916, "b": 7.832, "c": 9.186}, "sites": [["Sr", "2a", 0, 0, 0], ["La", "2b", 0, 0.5, 0.1053], ["In", "4d", 0, 0.1979, 0.3946], ["In", "4d", 0, 0.3022, 0.7165]]}}, "notes_on_the_results": {"notes": ["No lower state came from starting with parallel or opposed spins. The first, coarse run had moments, which died in the relaxation."]}, "run_times": {"relaxation_and_ground_state": ["The learned potential PET-MAD, first guess at the structure, which DFT may not use (6 atoms): 12 s on 4 vCPUs (AMD EPYC).", "r²SCAN single point, 6 runs: from 9 s (6 atoms, 192 k-points, light settings) to 34 s (12 atoms, 96 k-points, spin-polarised, light settings) on 4 vCPUs (AMD EPYC), summing to 2.1 min.", "r²SCAN single point, 2 runs (12 atoms, 96 k-points, spin-polarised, light settings): 13 to 14 s each on 16 vCPUs (AMD EPYC).", "r²SCAN relaxation, 2 runs (6 atoms, 256 k-points, spin-polarised, 9 steps): 46 to 48 s each on 16 vCPUs (AMD EPYC).", "r²SCAN single point with band energies (6 atoms, 288 k-points, bands at 228 k-points): 15 s on 16 vCPUs (AMD EPYC).", "Together these used 45 vCPU-minutes."]}}